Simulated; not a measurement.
{"formula": "LaIn3", "space_group": "I4/mmm", "property": "electric field gradients and quadrupole couplings", "method": {"name": "r²SCAN", "program": "dft", "known_error": "In our tests on 74 crystals, 83 quadrupole couplings of various elements lay typically 10% from the measured ones, and within 25% four times in five, though small ones can be far off."}, "notes": ["The gradients are for atoms at rest. Vzz is the tensor's principal value of largest size. A coupling is the size of eQVzz/h, for the isotope's tabulated quadrupole moment Q (Stone, IAEA, INDC(NDS)-0833, 2021). A site's number counts its element's sites in the structure's order.", "Spin–orbit coupling is left out, which can move the gradients at and beside In. In our tests it moved some heavy elements' by next to nothing, and Bi's in Bi₂Se₃ by over half."], "caution": "Some of these results are doubtful; see the notes after them.", "structure": {"cell": {"a": 4.701, "c": 19.857}, "sites": [["La", "4e", 0, 0, 0.1204], ["In", "4c", 0, 0.5, 0], ["In", "4d", 0, 0.5, 0.25], ["In", "4e", 0, 0, 0.373]], "relaxed_in": "r²SCAN", "starting_structure": "a calculated one from the Alexandria database"}, "values": {"sites": {"La": {"Vzz_1e21_V_per_m2": 2.52, "asymmetry": 0.0, "isotope": "139La", "quadrupole_coupling_size_MHz": 12.5, "highest_NQR_line_MHz": 2.68}, "In1": {"Vzz_1e21_V_per_m2": 13.2, "asymmetry": 0.24, "Vzz_axis": "at right angles to c", "isotope": "115In", "quadrupole_coupling_size_MHz": 246, "highest_NQR_line_MHz": 40.9}, "In2": {"Vzz_1e21_V_per_m2": -6.75, "asymmetry": 0.0, "Vzz_axis": "along c", "isotope": "115In", "quadrupole_coupling_size_MHz": 126, "highest_NQR_line_MHz": 21.0}, "In3": {"Vzz_1e21_V_per_m2": 12.2, "asymmetry": 0.0, "Vzz_axis": "along c", "isotope": "115In", "quadrupole_coupling_size_MHz": 227, "highest_NQR_line_MHz": 37.9}}}, "ground_state": {"method": "r²SCAN", "program": "dft", "energy_above_hull_meV_per_atom": 71, "magnetic_order": "none"}, "notes_on_the_results": {"notes": ["By Löwdin's projections, In1's p orbital along the axis of Vzz holds 0.52 electrons, and the two across it 0.69 each on average; In2's p orbital along the axis of Vzz holds 0.71 electrons, and the two across it 0.61 each on average; In3's p orbital along the axis of Vzz holds 0.51 electrons, and the two across it 0.67 each on average. These counts move charge from anions to cations, so they compare only between sites with like neighbours, and to about 0.03 electron. In our tests an imbalance of under 0.2 electron followed the gradient poorly.", "At La, a coarser mesh of k-points may change the gradient by up to a quarter, or by 0.04 × 10²¹ V/m² where it is small.", "The remaining notes are on the crystal's structure and ground state.", "The crystal lies 71 meV per atom above another structure of this formula, one built by analogy with a form of LaAl₃, in space group P6_3/mmc.", "Another structure of this formula, one from the Materials Project in space group Pm-3m, lies 62 meV per atom below the crystal."]}, "run_times": {"this_property": ["r²SCAN single point with electric field gradients, 2 runs (8 atoms): 9 s (1,125 k-points) and 30 s (1,944 k-points) on 16 vCPUs (Intel Xeon).", "r²SCAN single point (8 atoms, 512 k-points): 31 s on 4 vCPUs (Intel Xeon).", "Together these used 12 vCPU-minutes."]}}